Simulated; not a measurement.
{"formula": "Hf4RhAu", "space_group": "P4/mmm", "property": "Mössbauer parameters", "of": {"nucleus": "197Au"}, "method": {"name": "r²SCAN", "program": "dft", "known_error": "Those of linear gold(I) were 11 to 38% too small, and those of square-planar gold(III) up to 1.9 mm/s off, most of all where the measured one is near zero."}, "notes": ["Spin–orbit coupling is left out, which can move the gradients at and beside Hf and Au. In our tests it moved some heavy elements' by next to nothing, and Bi's in Bi₂Se₃ by over half.", "The line was fitted to shifts from −1.47 to +2.45 mm/s, so one outside that range may be further off."], "values": {"sites": {"Au": {"isomer_shift_mm_per_s": null, "quadrupole_splitting_mm_per_s": -2.26, "Vzz_1e21_V_per_m2": -21.3, "asymmetry": 0, "Vzz_axis": "along c"}}}, "structure": {"cell": {"a": 3.236, "c": 11.162}, "sites": [["Hf", "2g", 0, 0, 0.3309], ["Hf", "2h", 0.5, 0.5, 0.1482], ["Rh", "1a", 0, 0, 0], ["Au", "1d", 0.5, 0.5, 0.5]], "relaxed_in": "r²SCAN", "starting_structure": "a calculated one from the Alexandria database"}, "ground_state": {"method": "r²SCAN", "program": "dft", "energy_above_hull_meV_per_atom": 0, "magnetic_order": "none"}, "notes_on_the_results": {"notes": ["The parameters are for atoms at rest. Velocities are for the γ ray of 77.3 keV. The splitting has the sign of eQVzz, for the ground level's tabulated quadrupole moment Q of +547 mb (Stone, IAEA, INDC(NDS)-0833, 2021).", "At Au the isomer shift comes out as +5.49 mm/s.", "By Löwdin's projections in the DFT code, Au's d orbitals hold 9.54 electrons, and dxy + dx²−y² − (dxz + dyz)/2 − dz² is +0.01, with z along the axis of Vzz. These counts move charge from anions to cations, so they compare only between sites with like neighbours, and to about 0.03 electron. A positive imbalance makes Vzz more positive, but uneven p orbitals, which aren't counted, often outweigh it.", "The isomer shift is against a source in Pt, from the density at the nucleus by a straight line that is fitted to the measured shifts of 12 sites. It misses those by nearly a fifth of their range, so the shift isn't given as a value."]}, "run_times": {"this_property": ["r²SCAN single point with electric field gradients (6 atoms, 3,240 k-points): 37 s on 4 vCPUs (Intel Xeon).", "r²SCAN single point with electric field gradients on a coarser k-mesh as a check (6 atoms, 1,568 k-points): 44 s on 4 vCPUs (Intel Xeon).", "r²SCAN single point (6 atoms, 726 k-points): 21 s on 4 vCPUs (AMD EPYC).", "Together these used 6.8 vCPU-minutes."]}}